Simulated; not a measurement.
{"title": "H* + H* → H₂(g), at the two atoms of one dimer (In–H and P–H) on InP(001)-2×4 with mixed dimers", "sort": "recombinative desorption", "process": "epitaxy on InP from the vapour, or its doping, pretreatment or contamination", "equation": "H* + H* → H₂(g)", "surface": "InP(001)-2×4 with mixed dimers: one In–P dimer on a whole layer of paired In atoms. It is clean but for the reacting site. The site is the two atoms of one dimer (In and P), which each bear H. In the equation, * marks a group on the surface.", "series": [{"series": "recombinative desorption, as the reaction changes (crystal: InP; face: (001)-2×4 with mixed dimers; cover of the other sites: none; site: the two atoms of one dimer)", "what_changes": "the reaction", "here": "H* + H* → H₂(g), at the two atoms of one dimer (In–H and P–H)"}, {"series": "recombinative desorption, as the crystal changes (reaction: H* + H* → H₂(g); face: (001)-2×4 with mixed dimers; cover of the other sites: none; site: the two atoms of one dimer)", "what_changes": "the crystal", "here": "InP, at the two atoms of one dimer (In–H and P–H)"}, {"series": "recombinative desorption, as the face changes (reaction: H* + H* → H₂(g); crystal: InP; cover of the other sites: none)", "what_changes": "the face", "here": "(001)-2×4 with mixed dimers, at the two atoms of one dimer (In–H and P–H)"}], "method": {"slab": "The slab has 7 atomic layers, and was built at the bulk's r²SCAN+rVV10 lattice constants. Its lowest two layers are held, as is the underside's ending of H on three dangling bonds in four. The top's reconstruction and cover were chosen, and weren't tested against others. For this record DFT relaxed all but the 56 held atoms of the slab's 126 (In₅₀P₅₀H₂₆), in a periodic cell of 16.65 by 16.65 Å at 90° (2.77 nm²) that is 25 Å high.", "dft": "Plane-wave PAW DFT in our DFT code, with a cutoff of 510 eV (around which the plane waves fade out), the single k-point (0.25, 0.25), Gaussian smearing of 0.02 eV and a dipole correction. Each gas is one molecule in a box, at the same cutoff. Structures were converged on r²SCAN+rVV10's own forces, to 0.03 eV/Å unless a doubt says otherwise, by our optimiser, in which a learned potential only chooses the next point. Each energy is then a single point with a search for lower electronic states, magnetic ones included. The values in HSE06-D3(BJ), rev-vdW-DF2, RPBE and ωB97M-V are such single points on r²SCAN+rVV10's structures, and not those methods' own minima or saddles. RPBE has no dispersion term, so can put a state that dispersion binds, as it does a large adsorbed molecule, far too high.", "search": "Paths were searched with the potential PET-MAD (PET-MAD-S 1.6, learned from r²SCAN without spin), with D3(BJ) added. From 1 choice of reacting atoms it relaxed 95 poses with the bonds half made, tried to climb from 2 of them to saddles, and drove the bonds from 10 other starts, and found 11 paths, repeats included. One of the lowest paths was then tried in DFT. Each saddle has a negative curvature in DFT, and was followed down on both sides. A lower path, or another reaction altogether, may exist.", "zero_point_terms": "They are harmonic, from the vibrations of 8 atoms at and around the reacting bonds, with all the others held. Each is for r²SCAN+rVV10's own states, and needn't suit a method whose value is between others.", "warnings": "The optimiser's points go through the program's interface for dynamics, which can warn of a trajectory's energy whenever the search jumps to an unrelated structure. A real change of electronic state at a given structure shows against its single point, and is then listed as a doubt."}, "known_errors": ["This sort of step missed our check against measurements. Against 6 measured barriers to the desorption of H₂ from Si, Ge and diamond, and of HCl and HBr from Ge, with zero-point terms added and the lowest of our mechanisms for each, r²SCAN+rVV10 was off by 0.33 eV on average (15% of their mean size), and too high in 4. On the same structures the error was 0.34 eV (15%) in HSE06-D3(BJ), 0.43 eV (19%) in rev-vdW-DF2, 0.49 eV (21%) in RPBE. Of 8 differences over 0.3 eV between those cases, r²SCAN+rVV10 had the right sign in 8, and was off by 0.63 eV (39%) on average. Most of the references rest on desorption peaks with an assumed prefactor, and are uncertain by about 15%. The largest misses, on diamond, are each for one mechanism. ", "In 94 random steps of this kind, a second search with two to four times the tries found a path more than 0.1 eV lower, or one with no barrier, in 6, where barriers averaged 1.0 eV. Six slower ones hadn't ended, and neither search can find a mechanism that wasn't among its routes.", "On our structures, mostly of non-metals, VASP's single points repeated 133 of r²SCAN+rVV10's barriers to 0.008 eV on average (1% of their mean size), and 159 reaction energies to 0.012 eV (1%). A finer k-mesh moved such values by under 0.01 eV on average (under 1%), and by 0.17 eV at most.", "Energies are electronic ones, extrapolated to no smearing, with no zero-point, thermal or entropy terms and no spin–orbit coupling. They hold for this slab and coverage, and the slab's size wasn't varied for this case."], "reacting_bonds": {"site_and_mechanism": "the two groups join and leave", "bonds_to_form": ["H125–H126"], "bonds_to_break": ["In2–H125", "P3–H126"]}, "outcome": "One saddle was found on the path.", "values": [{"quantity": "barrier", "definition": "The energy of the saddle less that of the surface before the step.", "eV": {"r²SCAN+rVV10": 1.34, "HSE06-D3(BJ)": 1.42, "rev-vdW-DF2": 1.29, "RPBE": 1.32, "ωB97M-V": 1.67}, "agreement": "The slab's 4 methods with dispersion span 0.38 eV, or 28% of r²SCAN+rVV10's value.", "zero_point_term_to_add_eV": {"r²SCAN+rVV10": -0.09}}, {"quantity": "reverse barrier", "definition": "The energy of the saddle less that of the path's end.", "eV": {"r²SCAN+rVV10": 1.05, "HSE06-D3(BJ)": 1.08, "rev-vdW-DF2": 1.12, "RPBE": 1.19, "ωB97M-V": 1.29}, "agreement": "The slab's 4 methods with dispersion span 0.24 eV, or 23% of r²SCAN+rVV10's value.", "zero_point_term_to_add_eV": {"r²SCAN+rVV10": -0.05}}, {"quantity": "reaction energy", "definition": "The energy of the products apart less that of the surface before the step. It's negative where the step releases energy. The surface after is the lowest of 2 relaxed forms.", "eV": {"r²SCAN+rVV10": 0.35, "HSE06-D3(BJ)": 0.41, "rev-vdW-DF2": 0.2, "RPBE": 0.1, "ωB97M-V": 0.46}, "agreement": "The slab's 4 methods with dispersion agree on the sign, and span 0.26 eV, or 74% of r²SCAN+rVV10's value. RPBE, without dispersion, has the same sign as r²SCAN+rVV10.", "zero_point_term_to_add_eV": {"r²SCAN+rVV10": -0.1}}, {"quantity": "reaction energy before anything leaves", "definition": "The energy of the path's end less that of the surface before the step.", "eV": {"r²SCAN+rVV10": 0.3, "HSE06-D3(BJ)": 0.34, "rev-vdW-DF2": 0.17, "RPBE": 0.12, "ωB97M-V": 0.38}, "agreement": "The slab's 4 methods with dispersion agree on the sign, and span 0.21 eV, or 70% of r²SCAN+rVV10's value. RPBE, without dispersion, has the same sign as r²SCAN+rVV10.", "zero_point_term_to_add_eV": {"r²SCAN+rVV10": -0.04}}, {"quantity": "desorption energy of what leaves", "definition": "The energy of the products apart less that of the path's end. It includes the surface's relaxation afterwards, and no barrier to it was searched for.", "eV": {"r²SCAN+rVV10": 0.06, "HSE06-D3(BJ)": 0.07, "rev-vdW-DF2": 0.03, "RPBE": -0.02, "ωB97M-V": 0.08}, "agreement": "The slab's 4 methods with dispersion agree on the sign, and span 0.05 eV.", "zero_point_term_to_add_eV": {"r²SCAN+rVV10": -0.06}}], "rate_constants": {"about": "log₁₀ of rates in s⁻¹ over one saddle at one site, by harmonic transition-state theory. Each takes its method's energies, and r²SCAN+rVV10's quantum vibrations of the atoms that the zero-point terms cover, with those under 50 cm⁻¹ raised to that. The spread is that of the methods with dispersion. It isn't the whole error, since tunnelling, other paths, anharmonic motion and the other atoms' entropy are left out. None is given where a barrier is too low for the theory, or from a molecule that the method binds by under 3kT. They haven't been checked against measurements, and aren't rates of growth or etching.", "tables": [{"of": "From the surface before the step over the saddle.", "rates": [{"celsius": 400, "log10_per_second": {"r²SCAN+rVV10": 3.6, "HSE06-D3(BJ)": 3.1, "rev-vdW-DF2": 4.0, "RPBE": 3.8, "ωB97M-V": 1.2}, "spread_in_decades": 2.8}, {"celsius": 550, "log10_per_second": {"r²SCAN+rVV10": 5.4, "HSE06-D3(BJ)": 4.9, "rev-vdW-DF2": 5.7, "RPBE": 5.5, "ωB97M-V": 3.4}, "spread_in_decades": 2.3}, {"celsius": 700, "log10_per_second": {"r²SCAN+rVV10": 6.6, "HSE06-D3(BJ)": 6.2, "rev-vdW-DF2": 6.9, "RPBE": 6.7, "ωB97M-V": 4.9}, "spread_in_decades": 2.0}]}]}, "states": {"about": "All of these are r²SCAN+rVV10's, unless a key names another method. An atom's number is its place in the cell, and a bonded neighbour is any atom within about 1.3 times the sum of the covalent radii, which at a saddle can be a mere contact. Energies count from the surface before the step, with any arriving gas far away. An imaginary wavenumber is from DFT's curvature along a direction that the optimiser's model gave, so its size is a lower limit. Stiff vibrations are the harmonic ones above 1300 cm⁻¹, of the atoms around the reacting bonds alone. A slab's gap and edges are those of the whole thin slab at its k-points, surface states and underside included, so they aren't the material's own. Those points omit Γ, so they can overstate even the slab's gap, and serve only to compare states. Where a molecule has no bound empty level, its LUMO is a state of its box. The dipole is the whole cell's, and is positive where its positive end is on top.", "in_order": [{"state": "the surface before the step", "is": "a minimum", "energy_eV": 0.0, "lengths_Å": {"H125–H126": 3.67, "In2–H125": 1.73, "P3–H126": 1.42}, "stiff_vibrations_per_cm": [1751, 2396], "bonded_neighbours_Å": {"In2": "H125 1.73, P3 2.71, In11 2.83, In10 2.83", "P3": "H126 1.42, In15 2.60, In14 2.60, In2 2.71", "H125": "In2 1.73", "H126": "P3 1.42"}, "bader_charges_e": {"In2": 0.58, "P3": -0.13, "H125": -0.35, "H126": -0.5}, "gap_eV": {"r²SCAN+rVV10": 1.35, "HSE06-D3(BJ)": 1.69}, "band_edges_from_the_vacuum_eV": {"r²SCAN+rVV10": {"highest_filled": -4.73, "lowest_empty": -3.38}, "HSE06-D3(BJ)": {"highest_filled": -4.85, "lowest_empty": -3.16}}, "dipole_e_Å": 0.18}, {"state": "the path's start", "is": "a minimum", "energy_eV": 0.0, "lengths_Å": {"H125–H126": 3.67, "In2–H125": 1.73, "P3–H126": 1.42}}, {"state": "the saddle", "is": "a saddle", "energy_eV": 1.34, "lengths_Å": {"H125–H126": 1.13, "In2–H125": 1.92, "P3–H126": 1.68}, "angles_deg": {"In2–H125–H126": 85, "P3–H126–H125": 157}, "imaginary_wavenumber_per_cm": 1225, "stiff_vibrations_per_cm": [1395], "bonded_neighbours_Å": {"In2": "H125 1.92, H126 2.14, P3 2.79, In11 2.82, In10 2.82", "P3": "H126 1.68, In15 2.56, In14 2.56, In2 2.79", "H125": "In2 1.92", "H126": "P3 1.68, In2 2.14"}, "bader_charges_e": {"In2": 0.51, "P3": -0.8, "H125": -0.33, "H126": 0.08}, "gap_eV": {"r²SCAN+rVV10": 1.39, "HSE06-D3(BJ)": 1.73}, "dipole_e_Å": 0.15}, {"state": "the path's end", "is": "a minimum", "energy_eV": 0.3, "lengths_Å": {"H125–H126": 0.75, "In2–H125": 2.95, "P3–H126": 3.6}, "stiff_vibrations_per_cm": [4359], "bonded_neighbours_Å": {"In2": "P3 2.57, In11 2.82, In10 2.82", "P3": "In15 2.56, In14 2.56, In2 2.57", "H125": "H126 0.75", "H126": "H125 0.75"}, "bader_charges_e": {"In2": 0.47, "P3": -0.83, "H125": 0.0, "H126": 0.0}, "gap_eV": {"r²SCAN+rVV10": 1.38, "HSE06-D3(BJ)": 1.71}, "dipole_e_Å": 0.32}, {"state": "the surface after the step", "is": "a minimum", "bonded_neighbours_Å": {"In2": "P3 2.56, In11 2.82, In10 2.82", "P3": "In14 2.56, In15 2.56, In2 2.56"}, "bader_charges_e": {"In2": 0.45, "P3": -0.83}, "gap_eV": {"r²SCAN+rVV10": 1.38, "HSE06-D3(BJ)": 1.7}, "band_edges_from_the_vacuum_eV": {"r²SCAN+rVV10": {"highest_filled": -4.67, "lowest_empty": -3.29}, "HSE06-D3(BJ)": {"highest_filled": -4.77, "lowest_empty": -3.07}}, "dipole_e_Å": 0.25}, {"state": "the leaving gas", "is": "a molecule of H₂", "lengths_Å": {"H125–H126": 0.74}, "stiff_vibrations_per_cm": [4430], "bonded_neighbours_Å": {"H125": "H126 0.74", "H126": "H125 0.74"}, "bader_charges_e": {"H125": 0.0, "H126": 0.0}, "homo_lumo_gap_eV": {"r²SCAN+rVV10": 10.91, "HSE06-D3(BJ)": 11.48}}]}, "structures": {"about": "Positions in Å of the reacting groups and the atoms that hold them, with the vacuum along +z. The slab is periodic in its plane, so two bonded atoms may be printed a cell apart. The minima and saddles are r²SCAN+rVV10's.", "the path's start": "In2 8.39 7.08 16.11; P3 8.39 9.72 15.52; In10 6.23 6.29 14.47; In11 10.56 6.32 14.46; In14 6.29 10.34 14.11; In15 10.49 10.32 14.10; H125 8.39 7.04 17.85; H126 8.41 10.51 16.69", "the saddle": "In2 8.39 7.18 15.75; P3 8.39 9.97 15.69; In10 6.07 6.29 14.43; In11 10.72 6.32 14.42; In14 6.37 10.33 14.16; In15 10.41 10.31 14.16; H125 8.40 7.92 17.52; H126 8.40 8.92 16.99", "the path's end": "In2 8.39 7.43 15.49; P3 8.39 9.98 15.83; In10 6.03 6.27 14.45; In11 10.75 6.30 14.44; In14 6.48 10.34 14.17; In15 10.30 10.32 14.16; H125 8.40 6.72 18.36; H126 8.40 7.46 18.40"}, "run_times": ["relaxations with the learned potential PET-MAD and D3(BJ) (126 atoms): 33 s on 8 vCPUs (Intel Xeon).", "search for the step's paths with the learned potential PET-MAD and D3(BJ) (126 atoms): 608 s on 16 vCPUs (AMD EPYC).", "r²SCAN+rVV10 relaxation in our DFT code, with the learned potential PET-MAD choosing the steps, 3 runs (124 to 126 atoms): 61 to 620 s each on 16 vCPUs (AMD EPYC, Intel Xeon).", "r²SCAN+rVV10 single point in our DFT code, with a search for lower electronic states, 7 runs (124 to 126 atoms): 160 to 487 s each on 16 vCPUs (AMD EPYC, AMD EPYC 9755, Intel Xeon).", "r²SCAN+rVV10 search for saddles and their ends in our DFT code, with the learned potential PET-MAD choosing the steps (126 atoms): 1,923 s on 16 vCPUs (Intel Xeon).", "r²SCAN+rVV10 relaxation of a molecule in our DFT code, with the learned potential PET-MAD choosing the steps (2 atoms): 17 s on 8 vCPUs (AMD EPYC 9755).", "r²SCAN+rVV10 single point of a molecule in our DFT code, with a search for lower electronic states (2 atoms): 69 s on 8 vCPUs (Intel Xeon).", "rev-vdW-DF2 single point of a molecule in our DFT code, with a search for lower electronic states (2 atoms): 13 s on 8 vCPUs (AMD EPYC 9755).", "RPBE single point of a molecule in our DFT code, with a search for lower electronic states (2 atoms): 6 s on 8 vCPUs (AMD EPYC 9755).", "HSE06-D3(BJ) single point of a molecule in our DFT code, with a search for lower electronic states (2 atoms): 10 s on 8 vCPUs (AMD EPYC).", "ωB97M-V single point of a molecule in our DFT code, with a search for lower electronic states (2 atoms): 31 s on 8 vCPUs (AMD EPYC).", "rev-vdW-DF2 single point in our DFT code, with a search for lower electronic states (126 atoms): 312 s on 16 vCPUs (Intel Xeon).", "RPBE single point in our DFT code, with a search for lower electronic states (126 atoms): 174 s on 16 vCPUs (Intel Xeon).", "HSE06-D3(BJ) single point in our DFT code, with a search for lower electronic states (126 atoms): 2,328 s on 16 vCPUs (Intel Xeon).", "a run of our DFT code that needed more memory, 2 runs (124 to 126 atoms): 2,255 to 3,432 s each on 16 vCPUs (Intel Xeon).", "ωB97M-V single point in our DFT code, with a search for lower electronic states (126 atoms): 1,902 s on 32 vCPUs (Intel Xeon).", "rev-vdW-DF2 single points on 3 structures in our DFT code, with a search for lower electronic states (126 atoms): 714 s on 16 vCPUs (Intel Xeon).", "RPBE single points on 3 structures in our DFT code, with a search for lower electronic states (126 atoms): 577 s on 16 vCPUs (Intel Xeon).", "HSE06-D3(BJ) single points on 3 structures in our DFT code, with a search for lower electronic states (126 atoms): 7,431 s on 16 vCPUs (Intel Xeon).", "ωB97M-V single points on 3 structures in our DFT code, with a search for lower electronic states (126 atoms): 10,232 s on 32 vCPUs (AMD EPYC 9755).", "r²SCAN+rVV10 force constants by finite differences in our DFT code, 4 runs (124 to 126 atoms): 702 to 1,805 s each on 16 vCPUs (AMD EPYC, Intel Xeon).", "r²SCAN+rVV10 force constants by finite differences in our DFT code (2 atoms): 36 s on 8 vCPUs (AMD EPYC 9755)."]}